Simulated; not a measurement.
{"fragment": "RuCl(CO)2", "formula": "RuC2O2Cl", "face": "CsCl-type RuSi(110)", "about": "Part of a network of reactions for the thermal atomic layer deposition of RuSi on itself. The slab was cut from the crystal at rev-vdW-DF2's lattice (a = 2.931 Å), and is 6.3 Å thick, with its lowest 50% of atoms held and Ru and Si outermost. In rev-vdW-DF2 it had the lowest surface energy of 8 endings of 5 low-index faces that aren't polar, each in its smallest cell, at chemical potentials midway between those of the film's equilibria with its two neighbouring solids. In rev-vdW-DF2's tests of this slab with Cl, CO and an adatom, a finer k-mesh than the energies' moved an energy of adsorption by up to 0.03 eV (1.5%), a wider cell (where the site was the same) by 0.02 eV (1.1%), and more held layers by 0.04 eV (2.2%), where the percentages are of those energies' mean size. The film is taken to be this form of the crystal, though it may grow in another, or be amorphous.", "method": "Plane-wave PAW DFT. rev-vdW-DF2 made the structures and vibrations, from starts that learned potentials proposed, and r²SCAN+rVV10, optB88-vdW and RPBE are single points on those structures. optB88-vdW is close kin to rev-vdW-DF2, so their agreement shows little, and RPBE has no dispersion, so it binds large fragments too weakly. A star marks what is adsorbed. Each fragment is alone in its cell on a clean face, where a film that grows is crowded and rough. Energies are electronic, with no zero-point energy unless they say so. The slab is Ru32Si32, with its lowest 32 atoms held, in a cell of 0.97 nm² by 22.5 Å, with a dipole correction. Its k-mesh is 2×2 shifted for structures and 3×3 for energies, which are extrapolated from a Gaussian smearing of 0.2 eV. Each energy had a search for lower electronic states. rev-vdW-DF2's also tested for a magnet, and the other methods have spin only where it found one. Free molecules and solids were relaxed in rev-vdW-DF2 too, in cells and meshes of their own, and each method has one cutoff for them and the slab. Atoms count as bonded within 1.22 times the sum of their covalent radii plus 0.1 Å, and hollows of different stacking aren't told apart. Wavenumbers are with the slab held still, so by the reduced mass the stretch of a bond to one of its atoms is too low, by up to about half where that atom is much the lighter.", "search": "The learned potential PET-MAD relaxed 112 starts, which were made by docking it at random sites. It then tried 96 changes to the lowest. Another learned potential relaxed 144 more starts. DFT relaxed 5 of the proposed structures.", "known_errors": ["Against 9 binding energies of H, O and small molecules on Ru, Rh and Ir, derived from measurements, the mean absolute error was 0.33 eV (29% of the mean size) in rev-vdW-DF2, 0.49 (43%) in r²SCAN+rVV10, 0.33 (29%) in optB88-vdW and 0.29 (25%) in RPBE. In rev-vdW-DF2, all of them were too strong. RPBE's error is mostly that of NH₃ and two alkanes, which it binds too weakly or not at all. In rev-vdW-DF2, 7 differences between them of over 0.2 eV (0.61 on average) were 25% off, and 100% had the right sign. So rev-vdW-DF2 missed our pass mark (0.2 eV and 25%, with differences under 50% off and 85% right in sign). Trends between faces are barely tested. No measured case had a halogen, a precursor or a large ligand, or was on Mo or a compound.", "In all 26 whole reactions that were checked against tabulated enthalpies (of metal halides, carbonyls and RuO₄), all four methods put the way from the gaseous precursor to the film too far uphill, by a mean 1.6 to 1.9 eV a molecule (47% to 57% of the mean size). Their spread doesn't show this error, and how it's shared among the steps is unknown.", "A random 75 early fragments were searched again, about three times as hard and from another seed. In rev-vdW-DF2 that found a state over 0.1 eV lower (3% of a mean formation energy) in 6 of them, by at most 0.8 eV. The larger ones among them had had about 50 to 65 starts on PET-MAD, where later ones have 112."], "first_starts_that_became_something_else_on_PET-MAD": {"Ru(CO)2* + Cl*": 2, "RuCl(CO)* + CO*": 2, "Ru(CO)* + CO* + Cl*": 1}, "formation_energy_eV": {"reaction": "Ru(solid) + 2 CH4(g) + 2 H2O(g) + HCl(g) → RuCl(CO)2* + 6.5 H2(g)", "rev-vdW-DF2": 2.04, "r²SCAN+rVV10": 2.32, "optB88-vdW": 1.81, "RPBE": 3.03, "range": "1.22 eV, 53% of their mean size (0.51 eV without RPBE)", "signs": "agree"}, "in_rev-vdW-DF2": {"bonded": "Ru to 2 Ru and 2 Si; C to 1 Ru; Cl to 1 Ru", "bonds_to_the_slab_Å": {"Ru1–Si(s)": [2.3, 2.68], "Ru1–Ru(s)": [2.8, 2.91], "C2–Ru(s)": [2.1], "Cl6–Ru(s)": [2.48]}, "own_bonds_Å": {"Ru1–C2": 2.0, "C2–O3": 1.18, "Ru1–C4": 1.87, "C4–O5": 1.16, "Ru1–Cl6": 2.37}, "bader_charge_e": -0.75, "bader_charges_e": {"Ru1": 0.19, "C2": 0.76, "O3": -1.09, "C4": 0.93, "O5": -1.1, "Cl6": -0.44}, "work_function_eV": {"clean": 5.14, "with_it": 5.63}, "d_band_centre_of_the_bonded_atoms_when_clean_eV": -1.33, "largest_move_of_a_slab_atom_Å": 0.16, "wavenumbers_cm-1": "45 53 71 85 99 115 175 189 217 299 366 417 434 451 477 514 1810 1983", "poses_and_their_eV_above_it_on_the_structures_mesh": [["Ru to 2 Ru and 2 Si; C to 1 Ru; Cl to 1 Ru", 0.0], ["Ru to 2 Ru and 2 Si; C to 1 Ru; Cl to 1 Ru", 0.27], ["Ru to 2 Ru and 1 Si; C to 1 Ru (×2); Cl to 1 Ru", 0.37]], "structure_Å": "Ru1 0.00 0.00 1.84; C2 -1.22 1.57 2.05; O3 -1.57 2.28 2.92; C4 -1.07 -0.89 3.10; O5 -1.76 -1.48 3.82; Cl6 2.03 -1.07 2.43; Si(s) 1.18 1.49 -0.05; Si(s) -0.66 -1.10 -0.06; Ru(s) -1.46 1.48 -0.03; Ru(s) 1.98 -0.98 -0.04"}, "run_times": ["a search for a fragment's poses with the learned potential PET-MAD (70 atoms): 832 s on 16 vCPUs (AMD EPYC).", "relaxations with a learned potential, and not DFT (70 atoms): 34 s on one shared H100.", "rev-vdW-DF2 relaxation of a slab, 6 runs (64 to 70 atoms): 22 to 153 s each on 16 vCPUs (AMD EPYC, Intel Xeon).", "rev-vdW-DF2 single point on a slab, with a search for lower electronic states, 3 runs (64 to 70 atoms): 13 to 236 s each on 16 vCPUs (AMD EPYC).", "r²SCAN+rVV10 single point on a slab, with a search for lower electronic states, 2 runs (64 to 70 atoms): 57 to 141 s each on 16 vCPUs (AMD EPYC).", "optB88-vdW single point on a slab, with a search for lower electronic states, 2 runs (64 to 70 atoms): 25 to 46 s each on 16 vCPUs (AMD EPYC).", "RPBE single point on a slab, with a search for lower electronic states, 2 runs (64 to 70 atoms): 15 to 36 s each on 16 vCPUs (AMD EPYC).", "rev-vdW-DF2 force constants of an adsorbate by finite differences in the DFT code (70 atoms): 389 s on 16 vCPUs (AMD EPYC)."]}